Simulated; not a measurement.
{"property": "capture of carriers at a defect's level", "host": "Hf₀.₅Zr₀.₅O₂ in hafnia's polar orthorhombic form, with Hf and Zr in alternate (001) planes", "formula": "HfZrO4", "space_group": "Pc", "defect": "Al on a site of Zr next to Ga on a site of Hf", "symbol": "Al_Zr–Ga_Hf", "level": "(-1/-2)", "series": ["Capture at the levels of Al_Zr–Ga_Hf in Hf₀.₅Zr₀.₅O₂ in hafnia's polar orthorhombic form, with Hf and Zr in alternate (001) planes", "Capture at the (-1/-2) level of Al_Zr in Hf₀.₅Zr₀.₅O₂ in hafnia's polar orthorhombic form, with Hf and Zr in alternate (001) planes, alone and with a neighbouring defect", "Capture at the (-1/-2) level of Ga_Hf in Hf₀.₅Zr₀.₅O₂ in hafnia's polar orthorhombic form, with Hf and Zr in alternate (001) planes, alone and with a neighbouring defect"], "method": "Every value is calculated by DFT, and not measured, in our plane-wave PAW DFT code. Each is under its method's name: the screened hybrid HSE06; DD-r²SCAN, which is r²SCAN with a share of 1/ε∞ = 0.205 of unscreened exact exchange; the middle-range hybrid HISS; or plain r²SCAN, whose gap is too narrow. The cell has 144 sites, on r²SCAN's lattice, with one mean-value k-point and smooth cutoffs centred on 510 eV (HSE06 and HISS) and 540 eV (DD-r²SCAN and r²SCAN). Each charge's start came from a search of many sites, shapes and spins in r²SCAN and HSE06, on an earlier build. HSE06 relaxed those starts. To find two states that a downhill path joins, one charge's structure is then given the other charge and relaxed. Each method relaxed both states at those spins, and followed each along the line through the minima, with closed shells kept unpolarised. Lower electronic states were searched for at both minima's structures, and not at the other points. The points take a looser SCF tolerance than the default, which moved a test's energy by under 0.2 meV. Where the carrier leaves its orbital on the defect, the difference of the two curves is extended as a straight line. Levels have Kumagai and Oba's correction (Phys. Rev. B 89, 195205), and count from that method's own band edges. The ions beyond the cell are added, as a second vibration that a point charge displaces, to the relaxation energies, Huang–Rhys factors, light, barriers and cross-sections. Cross-sections follow Alkauskas, Yan and Van de Walle (Phys. Rev. B 90, 075202), on each method's anharmonic curves. All take HSE06's electron–phonon coupling with the bands within 26 meV of the edge, uncorrected for the cell's charge, and a point charge's Sommerfeld factor at HSE06's harmonic mean mass. That analysis is by our own code. There is no spin–orbit coupling, dispersion term, vibrational entropy or narrowing of the gap by vibrations.", "lab_check": {"result": "This kind missed most of the marks that were set before it was compared with measurements. Only its levels passed. The figures are HSE06's, mostly for Si, Ge and GaN, and no gate oxide or silicon nitride was checked.", "levels": "Passed in HSE06 and DD-r²SCAN, and missed in the other two. 55 of 57 were found, and missed by 0.13 eV on average (10% of the gap), and by up to 0.67. DD-r²SCAN's missed by 0.13, HISS's by 0.18 and r²SCAN's by 0.28. Differences within a host missed by 0.14 eV, which is 90% of their mean size, though those over 0.2 eV had the right sign in 93% of pairs. The only three in oxides (Ga₂O₃ and ZnO) were all about 0.4 eV too shallow (34 to 71% of their depth). HSE06's gaps of GaN and AlN are 8% too narrow, and the other hybrids' 5 to 16% too wide. Oxides' gaps may be further off.", "relaxation_energies": "Missed. 20 were too large by 0.17 eV on average (53% of the measured mean), as an offset and not a factor, and the other hybrids' were larger still. In GaN about 0.07 eV of that comes from how the measured ones are defined. Changes within a host were good to 28%, and those over 0.1 eV had the right sign in 96% of pairs. Ten phonon energies were 37% too low, largely as they leave out the ions beyond the cell.", "light": "Missed. All 16 energies were too low, by 0.45 eV on average (17%; DD-r²SCAN's missed by 12% and HISS's by 11%) and by up to 1.3 in ZnO, though changes over 0.2 eV within a host all had the right sign. Ten widths in GaN were within 11% on average, but their order was unreliable.", "cross_sections": "Missed badly. 30 of 44 got a value. The 16 that release under three times their relaxation energy were off by a median factor of 10, and by up to 10⁵. The other 14 were off by a median factor of about 6,000, and by up to 10¹⁰ or more, nearly all too low, as were all 7 at attractive centres.", "barriers": "Missed. The cross-sections' own had a value for only 11, which missed by 0.02 eV on average, or as much as their size. Of the 16 classical barriers on the curves, 8 were under 0.1 eV, and the rest were 0.12 to 2.3 eV. So a high barrier or a small cross-section here doesn't show that the real capture is slow."}, "known_error": "A random sample, of 69 levels of 25 defects, was repeated in HSE06 in a cell about twice as large, at one k-point. In gaps over 2 eV the levels moved by 0.3% of the gap on average, the relaxation energies by 1.5% of their mean and the barriers by 5% of theirs. In narrower gaps those were 1.3%, 7% and 27%, the last mostly in a few cases. Cross-sections typically moved under twofold, but at worst by over 10⁵ (in Ge). By the later, fuller set of those repeats, about one in nine distances between the minima, and one in seven Huang–Rhys factors, moved by 10% or more. Searching 26 crossings in all coordinates changed their barriers by about 20% of their mean, and lowered 5 by over 0.1 eV. In a small cell, VASP's HSE06 repeated 172 sums of the two relaxation energies to 0.3% of their mean in the wider gaps, and to 0.5% in the narrower. In one more it ended in another electronic state, and was 55% higher. A barrier that rests on an extended curve is rough. Searching 61 defects again, with three times the random moves, found a lower state at 7 of their 183 stable charges (4%).", "definitions": "Q is the mass-weighted distance along the straight line from the higher charge's minimum (x = 0) to the lower's (x = 1). A charge's relaxation energy is its energy at the other's structure above its own minimum. Its phonon energy is from the cell's curvature along Q about that minimum, and its Huang–Rhys factor counts the phonons in its relaxation. A barrier on the curves is the least classical energy at which the two states meet, with the carrier at its band's edge. Tunnelling or a crossing off the line can make a real activation energy far lower, and a repulsive centre's field adds to it. Marcus's is (released − λ)²/4λ, for the mean relaxation energy λ, where the two are within twofold. A capture is inverted if it releases more than the final charge's relaxation energy. Light's energies are vertical ones, between the level and that band's edge. They're given where they lie in the gap and both charges keep the carrier on the defect, and don't show that it glows. A width is at half height, for a Gaussian. It takes one vibration along the line for all those in the cell, and so is narrower than they would give wherever soft and stiff ones both take part. A cross-section is for direct capture by many phonons alone, into one final structure, and is the coefficient over √(3kT/m), with the density-of-states mass. It leaves out capture through excited or hydrogen-like states, other vibrations, Auger capture and light, so a real one can be far larger. The carrier is taken to be in its band, though many oxides trap holes by themselves. A host's atom between the sites, with an empty site beside it, has sometimes just swung aside by about 1 Å, with its bonds whole. A small v is a vacancy.", "notes_with_values_in_HSE06_unless_they_name_another_method": ["In this host HSE06 traps a hole with no defect, about 0.35 eV from its band's edge. So a defect binds one only by as much as its level is deeper than that.", "Some of these results are doubtful; see the notes after them."], "band_gap_eV": {"HSE06": 5.62, "DD-r²SCAN": 6.33, "HISS": 6.49, "r²SCAN": 4.47}, "level_above_valence_band_eV": {"HSE06": 1.12, "DD-r²SCAN": 1.55, "HISS": 1.69, "r²SCAN": 0.4}, "distance_between_the_minima_u½Å": {"HSE06": 4.83, "DD-r²SCAN": 4.91, "HISS": 5.17, "r²SCAN": 4.38}, "longest_move_of_an_atom_Å": {"HSE06": 0.47, "DD-r²SCAN": 0.48, "HISS": 0.51, "r²SCAN": 0.41}, "part_of_each_relaxation_energy_from_ions_beyond_the_cell_eV": 0.29, "states": [{"charge": -1, "net_spin_μB": 1, "structure_in_HSE06": "One Al lies 0.38 Å from a 7-fold site of Zr, with 6 O at 1.91 to 2.00 Å. One Ga lies on a 7-fold site of Hf, with 6 O at 1.92 to 2.31 Å. Those two atoms are 3.91 Å apart.", "relaxation_is_a_rough_one_from_an_extended_curve_in": "HSE06, DD-r²SCAN and r²SCAN", "relaxation_energy_eV": {"HSE06": 1.36, "DD-r²SCAN": 1.5, "HISS": 1.65, "r²SCAN": 1.01}, "phonon_energy_meV": {"HSE06": 27, "DD-r²SCAN": 28, "HISS": 29, "r²SCAN": 24}, "Huang_Rhys_factor": {"HSE06": 43.0, "DD-r²SCAN": 46.0, "HISS": 50.0, "r²SCAN": 33.0}}, {"charge": -2, "net_spin_μB": 0, "structure_in_HSE06": "One Al lies 0.33 Å from a 7-fold site of Zr, with 6 O at 1.88 to 2.10 Å. One Ga lies 0.56 Å from a 7-fold site of Hf, with 5 O at 1.89 to 2.13 Å. Those two atoms are 3.33 Å apart.", "relaxation_energy_eV": {"HSE06": 1.75, "DD-r²SCAN": 1.82, "HISS": 1.97, "r²SCAN": 1.52}, "phonon_energy_meV": {"HSE06": 29, "DD-r²SCAN": 30, "HISS": 30, "r²SCAN": 28}, "Huang_Rhys_factor": {"HSE06": 54.0, "DD-r²SCAN": 55.0, "HISS": 59.0, "r²SCAN": 47.0}}], "electron_capture": {"reaction": "Al_Zr–Ga_Hf(-1) + e⁻ → Al_Zr–Ga_Hf(-2)", "centre": "repulsive", "energy_released_eV": {"HSE06": 4.5, "DD-r²SCAN": 4.78, "HISS": 4.81, "r²SCAN": 4.06}, "barrier_on_the_curves_eV": {"HSE06": "over 2.5", "DD-r²SCAN": "over 2.5", "HISS": "over 2.5"}, "Marcus's_barrier_eV": {"HSE06": 1.4, "DD-r²SCAN": 1.46, "HISS": 1.24, "r²SCAN": 1.55}, "emitted_light_eV": {"HSE06": 2.75, "DD-r²SCAN": 2.95, "HISS": 2.84, "r²SCAN": 2.54}, "its_width_at_0_K_eV": {"HSE06": 0.5, "DD-r²SCAN": 0.5, "HISS": 0.5, "r²SCAN": 0.5}, "absorbed_light_that_frees_the_carrier_eV": {"HISS": 6.46}, "direct_multiphonon_cross_section_at_300_K_cm²": {"HSE06": "under 1e-24", "DD-r²SCAN": "under 1e-24", "HISS": "under 1e-24", "r²SCAN": "under 1e-24"}, "in_HSE06": {"coupling_eV_per_u½Å": 0.01, "coupling_taken_at": "Al_Zr–Ga_Hf(-1)", "Sommerfeld_factor_at_300_K": 0.015}}, "hole_capture": {"reaction": "Al_Zr–Ga_Hf(-2) + h⁺ → Al_Zr–Ga_Hf(-1)", "centre": "attractive", "energy_released_eV": {"HSE06": 1.12, "DD-r²SCAN": 1.55, "HISS": 1.69, "r²SCAN": 0.4}, "barrier_rests_on_an_extended_curve_in": "HSE06, DD-r²SCAN and r²SCAN", "barrier_on_the_curves_eV": {"HSE06": 0.02, "DD-r²SCAN": 0.0, "HISS": 0.0}, "Marcus's_barrier_eV": {"HSE06": 0.03, "DD-r²SCAN": 0.0, "HISS": 0.0, "r²SCAN": 0.15}, "absorbed_light_that_frees_the_carrier_eV": {"HSE06": 2.87, "DD-r²SCAN": 3.38, "HISS": 3.65, "r²SCAN": 1.92}, "doubts_on_the_cross_section": "A value over 1.7e-14 cm² passes what s-wave scattering allows at 300 K, so it only shows that the capture is very fast.", "direct_multiphonon_cross_section_at_300_K_cm²": {"HSE06": 2.9e-13, "DD-r²SCAN": 4.7e-13, "HISS": 5.4e-13, "r²SCAN": 6.4e-15}, "its_range_among_the_hybrids_in_decades": 0.3, "in_HSE06": {"coupling_eV_per_u½Å": 0.018, "coupling_taken_at": "Al_Zr–Ga_Hf(-1)", "Sommerfeld_factor_at_300_K": 18.0, "coefficient_at_300_K_cm³_per_s": 2.2e-06, "cross_section_cm²": {"150 K": 6.1e-13, "450 K": 1.9e-13}, "its_activation_energy_near_300_K_eV": -0.03}}, "agreement_between_methods": {"the_level_lies": {"in the gap's lower half": "HSE06, DD-r²SCAN, HISS and r²SCAN"}, "the_lower_barrier_on_the_curves_is": {"the hole's": "HSE06, DD-r²SCAN, HISS and r²SCAN"}, "the_electron's_capture_is": {"inverted": "HSE06, DD-r²SCAN, HISS and r²SCAN"}, "the_hole's_capture_is": {"not inverted": "HSE06 and r²SCAN", "inverted": "DD-r²SCAN and HISS"}, "range_of_λ_among_the_hybrids_as_percent_of_its_mean": 15}, "atoms_in_HSE06": {"orbital_that_takes_the_carrier": "By Löwdin's projections at x = 0.5 and one k-point, which can make like atoms differ, it has 72% on O5 (mostly p), 7% on O13 (mostly p) and 6% on O6 (mostly p), and 2% on the half of the atoms that is furthest from the defect.", "bonds_and_near_distances_that_change_most_Å_from_-1_to_-2": ["O10–Ga1 2.037 → 2.796", "O5–Ga1 2.305 → 1.890", "Zr2–O5 2.416 → 2.195", "O10–Hf1 2.298 → 2.110", "O10–Zr1 2.262 → 2.162", "O7–Al1 1.997 → 2.097"], "columns": "atom | place at x = 0, in Å from the defect's middle | move to x = 1, in Å | moments at x = 0 and 1, in μB | Bader charges likewise", "nearest_atoms": ["Al1 | -0.35 1.33 1.39 | 0.06 -0.13 -0.02 | 0.01 0.00 | 2.59 2.59", "Ga1 | 0.35 -1.33 -1.39 | -0.06 0.29 0.36 | 0.00 0.00 | 2.03 2.01", "O1 | -0.67 0.29 2.96 | -0.01 -0.01 0.02 | 0.01 0.00 | -1.47 -1.47", "O2 | -0.65 0.11 -2.16 | -0.01 0.07 0.05 | 0.00 0.00 | -1.35 -1.36", "O3 | 1.13 2.25 2.25 | 0.03 -0.03 0.00 | 0.00 0.00 | -1.48 -1.47", "O4 | -1.41 2.60 2.41 | 0.02 -0.02 -0.02 | 0.00 0.00 | -1.46 -1.44", "O5 | 0.70 -0.06 0.50 | 0.04 -0.11 0.09 | 0.82 0.00 | -0.90 -1.48", "O6 | -1.80 0.30 0.52 | -0.06 0.02 -0.01 | 0.05 0.00 | -1.41 -1.44", "O7 | -1.01 2.55 -0.05 | -0.01 -0.01 -0.03 | 0.00 0.00 | -1.47 -1.46", "O8 | 1.95 -0.37 -2.13 | -0.03 -0.06 0.06 | 0.00 0.00 | -1.36 -1.37", "O9 | -1.04 -2.31 -0.28 | -0.06 0.02 0.03 | 0.01 0.00 | -1.36 -1.37", "O10 | 1.18 -2.70 -2.64 | 0.22 -0.22 -0.13 | 0.00 0.00 | -1.38 -1.36", "O11 | 1.51 -2.58 -0.14 | -0.05 -0.03 -0.04 | 0.00 0.00 | -1.37 -1.37", "O12 | -1.53 -2.58 -2.82 | 0.04 0.01 0.00 | 0.00 0.00 | -1.34 -1.34", "Zr1 | 2.50 -1.39 -3.92 | -0.02 -0.04 0.02 | 0.00 0.00 | 2.74 2.74", "Zr2 | 2.59 -1.39 1.19 | -0.08 0.06 -0.05 | 0.00 0.00 | 2.72 2.73", "Hf1 | 2.83 -3.73 -1.41 | 0.00 0.01 -0.04 | 0.00 0.00 | 2.78 2.78", "O13 | 3.30 0.29 0.36 | 0.11 0.01 0.00 | 0.05 0.00 | -1.34 -1.37", "O14 | -3.29 -0.40 -2.12 | 0.00 0.00 0.00 | 0.00 0.00 | -1.38 -1.39"]}, "curves_in_HSE06": {"columns": "x | Q in u½Å | the cell's energy in eV above its own minimum, of Al_Zr–Ga_Hf(-1) | of Al_Zr–Ga_Hf(-2). Brackets mark a point that the curve leaves out, as one charge's electrons are changing their state there or before it, and a dash one that wasn't obtained.", "points": ["-0.69 | -3.33 | 2.695 | 5.788", "-0.57 | -2.75 | 1.475 | 4.307", "-0.42 | -2.04 | 0.633 | 3.133", "-0.33 | -1.58 | 0.328 | 2.605", "0.00 | 0.00 | 0.000 | 1.466", "0.25 | 1.21 | 0.093 | 0.905", "0.50 | 2.42 | 0.307 | 0.456", "0.75 | 3.62 | 0.611 | 0.130", "1.00 | 4.83 | (0.938) | 0.000", "1.27 | 6.12 | (1.145) | 0.194", "1.46 | 7.06 | – | 0.629", "1.66 | 8.05 | – | 1.429", "1.87 | 9.02 | – | 2.631"]}, "host_crystal": {"primitive_cell_Å": ["0.0000 5.0511 0.0000", "-0.0077 0.0000 5.0781", "5.2654 0.0000 -0.0080"], "supercell_matrix": [[-2, 1, -1], [1, -2, -1], [-1, -2, 1]], "nearest_image_Å": 12.5, "means_over_directions_in_r²SCAN": {"optical_permittivity": 4.88, "static_permittivity": 23.6, "mean_longitudinal_optical_phonon_meV": 83}, "masses_of_one_band_and_valley_in_HSE06": {"electron": {"density_of_states": 1.8, "harmonic_mean": 1.8}, "hole": {"density_of_states": 2.5, "harmonic_mean": 1.7}}}, "notes_on_the_results": {"notes_with_values_in_HSE06_unless_they_name_another_method": ["Al_Zr–Ga_Hf(-1) is never the lowest charge (a negative U), by at least 0.28 eV: 0 and -2 are equal at 1.40 eV from the valence band's edge.", "In HISS the bound on the electron's barrier holds only on this straight line. Two parabolas with the mean relaxation energy would cross at under half that height, so a bent path may be far lower."]}, "run_times": ["HSE06 relaxation and search for lower electronic states in our DFT code, 3 runs (144 atoms): 34 to 54 s each on one H100.", "HSE06 in our DFT code: both charges' relaxations, the points of both curves, and the searches for lower electronic states (144 atoms): 276 s on one H100.", "HSE06 relaxation of the perfect supercell, and band edges in the primitive cell, in our DFT code (144 atoms): 24 s on one H200.", "HSE06 electron–phonon couplings with the band edges in our DFT code (144 atoms): 175 s on one H100.", "DD-r²SCAN in our DFT code: both charges' relaxations, the points of both curves, and the searches for lower electronic states (144 atoms): 308 s on one H100.", "DD-r²SCAN relaxation of the perfect supercell, and band edges in the primitive cell, in our DFT code (144 atoms): 24 s on one H200.", "HISS in our DFT code: both charges' relaxations, the points of both curves, and the searches for lower electronic states (144 atoms): 327 s on one H100.", "HISS relaxation of the perfect supercell, and band edges in the primitive cell, in our DFT code (144 atoms): 34 s on one H200.", "r²SCAN in our DFT code: both charges' relaxations, the points of both curves, and the searches for lower electronic states (144 atoms): 879 s on 32 vCPUs (Intel Xeon 6975P-C).", "r²SCAN relaxation of the perfect supercell, and band edges in the primitive cell, in our DFT code (144 atoms): 17 s on 32 vCPUs (AMD EPYC)."]}